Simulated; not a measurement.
{"formula": "Lu3B5O12", "space_group": "Pmna", "property": "point defect", "of": {"defect": "Si on B's site", "site": ["B", "4h", 0, 0.4628, 0.1492]}, "method": {"name": "DD-RSH-CAM supercell at one k-point, with the atoms held where r²SCAN left them after a search in PBEsol, and corrected for its size", "program": "VASP 6.6.1, with our DFT code for the band gap and the permittivities, and pydefect 0.10.1 for the correction", "known_error": "Seventeen donors' levels were 0.19 eV from measured ones on average, but the six deeper than 0.1 eV were 0.4 off and the worst 1.7."}, "notes": ["VASP then ran DD-RSH-CAM on four of the defect's structures and on the perfect cell, with the atoms held. Those are the states that were stable in r²SCAN or might become so, and the hybrid hasn't tested any other charge. The valence-band top is the perfect cell's highest level, moved by r²SCAN's step from its k-point to the true top, and the gap of 9.0 eV is DD-RSH-CAM's by our DFT code. DD-RSH-CAM's share of exact exchange falls from 100% at short range to 29% at long range, which is the inverse of the crystal's electronic permittivity, and is half way between at 0.3 Å.", "Only the nearest neighbours are listed, so longer bonds may be left out.", "In our tests on nine oxides of Zn, Cd or main-group metals, DD-RSH-CAM's gap was always wider than the measured one, by 0.7 eV on average. So this gap may be too wide, and levels may lie nearer one edge or both than is given.", "The remaining notes are on the crystal's structure and ground state.", "The measured crystal that matches it was made under high pressure, and may be only metastable at normal pressure.", "The gap in r²SCAN is typically 20 to 30% too narrow, by our tests."], "caution": "Some of these results are doubtful; see the notes after them.", "structure": {"cell": {"a": 12.728, "b": 4.573, "c": 12.424}, "sites": [["Lu", "4e", 0.1322, 0, 0], ["Lu", "8i", 0.1354, 0.0028, 0.3064], ["B", "4f", 0.3384, 0.5, 0], ["B", "4h", 0, 0.4575, 0.3736], ["B", "4h", 0, 0.4628, 0.1492], ["B", "8i", 0.2019, 0.4677, 0.8491], ["O", "4g", 0.25, 0.66, 0.25], ["O", "4h", 0, 0.2394, 0.6398], ["O", "4h", 0, 0.242, 0.0697], ["O", "4h", 0, 0.3043, 0.2613], ["O", "8i", 0.0949, 0.3396, 0.855], ["O", "8i", 0.0959, 0.335, 0.4257], ["O", "8i", 0.2041, 0.2215, 0.1517], ["O", "8i", 0.2331, 0.3087, 0.5644]], "relaxed_in": "r²SCAN", "starting_structure": "a measured one from the Crystallography Open Database"}, "values": {"host_band_gap_eV": 8.99, "stable_charges": null, "transition_levels": [{"charges": "+1/-1", "above_valence_band_eV": null, "below_conduction_band_eV": null}]}, "ground_state": {"method": "r²SCAN", "program": "our DFT code", "energy_above_hull_meV_per_atom": 0, "magnetic_order": "none"}, "notes_on_the_results": {"notes": ["Charges from +1 to −1 were calculated, in a supercell of 160 atoms whose images lie 9.1 Å apart. There, at one mean-value k-point, away from Γ, VASP relaxed 14 defect structures with PBEsol, and then, with r²SCAN, the best at each charge that the defect held. A relaxation stops, often at its first step in the second functional, once it is predicted to gain under 4 meV more in the first or 8 meV in the second, and that gain is counted. One that runs out of steps may have up to 50 meV left. The size correction (after Kumagai and Oba) uses a static permittivity of 9.6 to 10.1 by axis. Of three sites it is on the one that is lowest at a charge of +1, by 0.77 and 1.09 eV in PBEsol. Its other charges were started only there, and on another site its levels may differ. Of the four sites that B has, only three were calculated.", "The study in r²SCAN has these doubts. At a charge of −1, but for the move of the conduction-band bottom to HSE06's, electrons are bound hardly more deeply than in the perfect crystal, if at all, and may lie on the host. So that charge isn't counted. Whether a charge more negative than +1 is stable isn't known, since that turns on an energy that this method can't give. The hybrid ran only on its structures, so a level beside a charge of −1 isn't settled here either.", "As the Fermi level rises through the gap, the defect's charge seems to go from +1 to −1. (+1/−1) isn't settled, and came out 7.62 eV above the valence-band top and 1.37 eV below the conduction-band bottom. It takes more than one electron at once (negative U), and there the charge 0 lies 0.50 eV higher.", "Counting from the valence-band top, the study from r²SCAN's energies, in HSE06's gap of 7.2 eV, has (+1/−1) at 6.31 eV. That puts (+1/−1) 0.86 eV below HSE06's conduction-band bottom. Not all of that study's levels are settled.", "At a charge of +1, it has 4 O at 1.58 to 1.65 Å, where B had 4 O at 1.41 to 1.57 Å. At a charge of −1, it has 4 O at 1.73 to 1.83 Å, where B had 4 O at 1.41 to 1.57 Å, and lies 0.4 Å off the site, and one O atom has moved 1.0 Å off its site."]}, "run_times": {"this_property": ["Our DFT code, r²SCAN DFPT permittivity and Born charges with their ground state (80 atoms, 12 k-points, further k-points of its own for the field's response): 1.7 min on 16 vCPUs (Intel Xeon).", "Our DFT code, RPA@r²SCAN dielectric matrix at one q-point with its ground state (80 atoms, 2 k-points, 3,016 empty bands, 100 eV screening cutoff): 13 min on 16 vCPUs (Intel Xeon).", "Our DFT code, DD-RSH-CAM single point (80 atoms, 8 k-points): 4.2 min on 32 vCPUs (Intel Xeon).", "Our DFT code, DD-RSH-CAM's screened stand-in single point with band energies (80 atoms, 8 k-points, bands at 2 k-points): 6.7 min on 32 vCPUs (Intel Xeon).", "Our DFT code, r²SCAN single point (80 atoms, 12 k-points): 9 s on 16 vCPUs (AMD EPYC).", "Our DFT code, HSE06 single point with band energies (80 atoms, 8 k-points, bands at 2 k-points): 5.3 min on 32 vCPUs (Intel Xeon).", "Our DFT code, r²SCAN single point with band energies (80 atoms, 32 k-points, bands at 4 k-points): 22 s on 16 vCPUs (AMD EPYC).", "Our DFT code, r²SCAN DFPT Γ-point phonons, permittivity and Born charges with their ground state (80 atoms, 12 k-points, further k-points of its own for the field's response): 4.2 min on 16 vCPUs (AMD EPYC).", "pydefect, finite-size charge corrections, 25 runs: 2 to 12 s each on 4 vCPUs, summing to 1.8 min.", "Its runs, timed or not, include those on the perfect crystal, and the semilocal search for the defect's structures."]}}